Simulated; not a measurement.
{"series": "Capture at the levels of Sc_Ga–v_Ga in wurtzite GaN", "what_changes": "the charge", "about": "These values are gathered from the members' own records, and the series may have further members that aren't given here. A pair of members is compared in the methods that have both. The methods disagree on it if two put it in opposite orders, each by more than any stated margin, and it's otherwise too close to tell if one is within that margin. Signs are counted likewise. A percentage is null where the mean size is within the margin. Agreement between methods doesn't show that they're right.", "quantities": [{"quantity": "the level above the valence band, in eV", "methods_and_checks": ["DFT, in supercells of 120 to 224 sites, with the screened hybrid HSE06, r²SCAN with 1/ε∞ of exact exchange (DD-r²SCAN), the middle-range hybrid HISS and plain r²SCAN. Each has its own band edges and its own curves, along the line between the two charges' minima. A small v is a vacancy. HSE06's levels passed their lab check, missing 55 measured ones, mostly in Si, Ge and GaN, by 0.13 eV on average (10% of the gap), while HISS's and r²SCAN's failed it. HSE06's differences within a host missed by 0.14 eV, nearly their own mean size, its only three in oxides were about 0.4 eV too shallow, and no gate oxide or silicon nitride was checked."], "members": [{"member": "(+1/0)", "note": "Its own record has further notes. It's outside the gap in r²SCAN.", "HSE06": 0.56, "HISS": 1.09, "r²SCAN": -0.07}, {"member": "(0/-1)", "note": "Its own record has further notes.", "HSE06": 1.32, "DD-r²SCAN": 1.61, "HISS": 1.75, "r²SCAN": 0.85}, {"member": "(-1/-2)", "note": "Its own record has further notes.", "HSE06": 1.8, "HISS": 2.25, "r²SCAN": 1.32}, {"member": "(-2/-3)", "note": "Its own record has further notes.", "HSE06": 2.16, "DD-r²SCAN": 2.46, "HISS": 2.6, "r²SCAN": 1.68}]}, {"quantity": "the mean of the two charges' relaxation energies, in eV", "methods_and_checks": ["DFT, in supercells of 120 to 224 sites, with the screened hybrid HSE06, r²SCAN with 1/ε∞ of exact exchange (DD-r²SCAN), the middle-range hybrid HISS and plain r²SCAN. Each has its own band edges and its own curves, along the line between the two charges' minima. A small v is a vacancy. These missed their lab check: 20 in HSE06, mostly in GaN, were too large by 0.17 eV on average (53% of their mean), as an offset and not a factor, though changes within a host were good to 28%."], "members": [{"member": "(+1/0)", "note": "Its own record has further notes. In HSE06, DD-r²SCAN and HISS Sc_Ga–v_Ga(0) changes its electronic state on the way to the conduction band, probably as its remaining hole hops to the carrier's atom.", "HSE06": 0.44, "HISS": 0.64, "r²SCAN": 0.31}, {"member": "(0/-1)", "note": "Its own record has further notes.", "HSE06": 0.53, "DD-r²SCAN": 0.6, "HISS": 0.73}, {"member": "(-1/-2)", "note": "Its own record has further notes.", "HSE06": 0.58, "DD-r²SCAN": 0.63, "HISS": 0.72, "r²SCAN": 0.39}, {"member": "(-2/-3)", "note": "Its own record has further notes.", "HSE06": 0.61, "DD-r²SCAN": 0.65, "HISS": 0.72, "r²SCAN": 0.44}]}, {"quantity": "the classical barrier to capturing an electron, in eV, where the level is in the gap and the curves give one under 2.5", "methods_and_checks": ["DFT, in supercells of 120 to 224 sites, with the screened hybrid HSE06, r²SCAN with 1/ε∞ of exact exchange (DD-r²SCAN), the middle-range hybrid HISS and plain r²SCAN. Each has its own band edges and its own curves, along the line between the two charges' minima. A small v is a vacancy. These missed their lab check: half of 16 in HSE06 were 0.12 to 2.3 eV where the measured activation energy is under 0.09, so a high one doesn't show that the real capture is slow."], "members": [{"member": "(+1/0)", "note": "Its own record has further notes. HSE06's is 1.7 to over 2.5, by whether the extension is straight or follows the carrier's eigenvalue, whose 1.7 is usually the nearer. In HSE06 Sc_Ga–v_Ga(0) changes its electronic state on the way to the conduction band, probably as its remaining hole hops to the carrier's atom."}, {"member": "(0/-1)", "note": "Its own record has further notes. HSE06's is not found, as the level stops moving. DD-r²SCAN's, HISS's and r²SCAN's rest on an extended curve. In HSE06 the carrier moves to other atoms on the way to the conduction band, and the curves follow it."}, {"member": "(-1/-2)", "note": "Its own record has further notes. HSE06's is 0.3 to 0.5, by where the extension begins. DD-r²SCAN's and HISS's rest on an extended curve. In HSE06 the range of the electron's barrier includes an extension from a point at which two orbitals seem to mix, which tends to be too high. In r²SCAN the carrier moves to other atoms on the way to the conduction band, and the curves follow it."}, {"member": "(-2/-3)", "note": "Its own record has further notes.", "HSE06": 0.06, "r²SCAN": 0.01}]}, {"quantity": "the classical barrier to capturing a hole, in eV, where the level is in the gap and the curves give one under 2.5", "methods_and_checks": ["DFT, in supercells of 120 to 224 sites, with the screened hybrid HSE06, r²SCAN with 1/ε∞ of exact exchange (DD-r²SCAN), the middle-range hybrid HISS and plain r²SCAN. Each has its own band edges and its own curves, along the line between the two charges' minima. A small v is a vacancy. These missed their lab check: half of 16 in HSE06 were 0.12 to 2.3 eV where the measured activation energy is under 0.09, so a high one doesn't show that the real capture is slow."], "members": [{"member": "(+1/0)", "note": "Its own record has further notes.", "HSE06": 0.0, "DD-r²SCAN": 0.05, "HISS": 0.07}, {"member": "(0/-1)", "note": "Its own record has further notes. HSE06's, HISS's and r²SCAN's rest on an extended curve."}, {"member": "(-1/-2)", "note": "Its own record has further notes. HSE06's, DD-r²SCAN's, HISS's and r²SCAN's rest on an extended curve."}, {"member": "(-2/-3)", "note": "Its own record has further notes. HSE06's is 1.1 to 2.1, by where the extension begins. DD-r²SCAN's and HISS's rest on an extended curve. In HSE06 the range of the hole's barrier includes an extension from a point at which two orbitals seem to mix, which tends to be too high."}]}]}